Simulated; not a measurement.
{"formula": "LaFeGa2", "space_group": "Cmmm", "property": "Bader charges", "method": {"name": "r²SCAN, with Bader's analysis of the density", "program": "our DFT code", "known_error": "In our tests on over 100 crystals, our DFT code's and VASP's mean charges of an element differed by 0.01 e in the median, and by about 0.3 e at most, in perchlorates, where our DFT code's match a calculation with all the electrons."}, "notes": ["Sites are numbered by element in the order of the structure's list, and are given only where an element's atoms differ by 0.05 e or more.", "A Bader charge is not an oxidation state: in a salt it's usually smaller, and in an alloy it also counts how the atoms share the space.", "Our own script averages the atoms' charges, and gives any maximum of the density on a bond between two like atoms of a non-metal or metalloid to those atoms.", "Electrons between the atoms, as in an electride, count as an atom's unless the density has a maximum there.", "The remaining notes are on the crystal's structure and ground state.", "r²SCAN puts the magnetic metals Cr, Fe and Co too low in energy beside many of their compounds, so one that has been made can seem unstable, most of all where that element is among its competing phases.", "r²SCAN can give a metal moments that are too large, or that the real one lacks, and can choose the wrong order."], "structure": {"cell": {"a": 4.317, "b": 17.67, "c": 4.403}, "sites": [["La", "4i", 0, 0.3558, 0], ["Fe", "4j", 0, 0.0694, 0.5], ["Ga", "2a", 0, 0, 0], ["Ga", "2c", 0.5, 0, 0.5], ["Ga", "4j", 0, 0.2103, 0.5]], "relaxed_in": "r²SCAN", "starting_structure": "a calculated one from the Open Quantum Materials Database"}, "values": {"mean_charges_e": {"La": 1.47, "Fe": -0.2, "Ga": -0.64}, "charges_of_unlike_sites_e": {"Ga1": -0.43, "Ga2": -0.43, "Ga3": -0.84}, "mean_basin_volumes_Å3": {"La": 23.4, "Fe": 16.2, "Ga": 22.2}}, "ground_state": {"method": "r²SCAN", "program": "our DFT code", "energy_above_hull_meV_per_atom": 163, "magnetic_order": "antiferromagnetic"}, "run_times": {"this_property": ["Our DFT code, r²SCAN single point with Bader charges (16 atoms, 288 k-points, spin-polarised): 3.0 min on 16 vCPUs (Intel Xeon)."]}}